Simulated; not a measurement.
{"formula": "Zr6PtSb2", "space_group": "P-62m", "property": "phonon-limited electrical resistivity", "method": {"name": "Harmonic phonons and their coupling to the electrons by linear response in r²SCAN, without spin–orbit coupling, and then the Boltzmann equation, whose result our own script scales to the converged plasma energy", "program": "dft", "known_error": "In our tests it gave 0.35 to 1.6 times the measured resistivities of 37 compounds, and typically 0.85 times."}, "notes": ["The mesh of phonons stands for a supercell 11 Å wide. The electrons' smearing of 0.4 eV, with which the phonons were calculated, can hide a weak charge-density wave. For the sums over the Fermi surface, the phonons and their coupling were interpolated onto a much denser mesh.", "The resistivity that is given without an axis is the inverse of the conductivity's mean over directions, the mean free path is a mean too, and the plasma energy a root mean square.", "Spin–orbit coupling is left out, which may matter with Pt.", "In our tests on 20 superconductors, λ in r²SCAN was typically 1.5 times the value inferred from experiment."], "caution": "Some of these results are doubtful; see the notes after them.", "values": {"resistivity_300K_microohm_cm": 48, "resistivity_by_axis_300K_microohm_cm": {"a": 130, "c": 21}, "resistivity_rise_300K_percent_per_K": 0.36, "resistivity_77K_microohm_cm": 8.1, "resistivity_of_8nm_wire_along_best_of_three_axes_300K_microohm_cm": 26, "current_weighted_mean_free_path_300K_nm": 4.3, "drude_lifetime_300K_fs": 9.8, "electronic_thermal_conductivity_by_wiedemann_franz_300K_W_per_m_K": 15, "plasma_energy_eV": 3.2, "plasma_energy_by_axis_eV": {"a": 1.8, "c": 5.0}, "root_mean_square_fermi_speed_1e6_m_per_s": 0.36, "states_of_both_spins_at_fermi_level_per_eV_per_atom": 0.67, "electron_phonon_coupling_lambda": 0.41, "transport_electron_phonon_coupling": 0.44, "phonon_energy_below_which_half_of_the_transport_coupling_lies_meV": 16, "phonon_energy_below_which_half_of_the_resistivity_at_77K_lies_meV": 13}, "structure": {"cell": {"a": 7.847, "c": 3.715}, "sites": [["Zr", "3f", 0.4059, 0, 0], ["Zr", "3g", 0.7498, 0, 0.5], ["Pt", "1a", 0, 0, 0], ["Sb", "2d", "1/3", "2/3", 0.5]], "relaxed_in": "r²SCAN", "starting_structure": "a calculated one from the Materials Project"}, "ground_state": {"method": "r²SCAN", "program": "dft", "energy_above_hull_meV_per_atom": 0, "magnetic_order": "none"}, "notes_on_the_results": {"notes": ["In μΩ cm, the resistivity is 1207 times the transport coupling, λ_tr, over the square of the plasma energy in eV, times 0.97 for how fully 300 K excites the phonons, and times 0.97 for the rest: the current favours the states that scatter least, and the bands change within kT of the Fermi level. The rise with temperature and the value at 77 K are by Ziman's formula, which at 77 K lay 10 to 80% above the full Boltzmann equation in our tests.", "The wire is a square one along c, the best of three directions at right angles, whose walls scatter every electron diffusely. Wires in other directions may differ: in our two tests on cubic metals, they gave up to 7% more in NiAl, and about twice as much in ReO₃.", "The mean free path isn't scaled to the converged plasma energy, and its convergence with the mesh for the Fermi surface wasn't checked. With an eighth of the points on the mesh for the Fermi surface, the resistivity comes out within 1%, and changes by up to 3% along single directions, and the wire's differs by 7%. The full mesh's density of states is within 3% of the converged one. The phonons' own mesh wasn't refined. At q = (0, 0, 0.5) and q = (0.5, 0, 0.5) in the reciprocal axes of the cell that is given, where a distortion would double the primitive cell, the phonons are merely interpolated, so an instability there could be missed."]}, "run_times": {"this_property": ["r²SCAN single point, 2 runs (9 atoms): 12 s (54 k-points) and 23 s (637 k-points) on 4 vCPUs (AMD EPYC).", "r²SCAN relaxation (9 atoms, 250 k-points, 3 steps): 20 s on 4 vCPUs (AMD EPYC).", "r²SCAN DFPT electron–phonon coupling with its ground state, Boltzmann resistivity and Eliashberg equations (9 atoms, 324 k-points, 12-point q-mesh, 6,144-point fine k- and q-mesh): 52 min on 60 vCPUs (Intel Xeon).", "Together these used 53 vCPU-hours."]}}